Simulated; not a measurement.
{"formula": "La6CoZnIn2", "space_group": "R-3", "property": "altermagnetism and spin splitting", "method": {"name": "r²SCAN", "program": "dft", "known_error": "Its classing of a given order agreed with a second analysis for all 137 antiferromagnets in our tests, so it is as sure as the calculated order and structure."}, "notes": ["In the calculated order, spins are opposed in all of the Co–Co pairs at 6.64 Å and in none at 9.12 Å. The real crystal's pattern can be another.", "The remaining notes are on the crystal's structure and ground state.", "r²SCAN puts the magnetic metals Cr, Fe and Co too low in energy beside many of their compounds, so one that has been made can seem unstable, most of all where that element is among its competing phases.", "r²SCAN can give a metal moments that are too large, or that the real one lacks, and can choose the wrong order."], "values": {"is_altermagnet": false, "largest_spin_moment_within_a_sphere_μB": 1.6}, "structure": {"cell": {"a": 9.119, "c": 12.135}, "sites": [["La", "18f", 0.0015, 0.3638, 0.7367], ["Co", "3a", 0, 0, 0], ["Zn", "3b", 0, 0, 0.5], ["In", "6c", 0, 0, 0.2244]], "relaxed_in": "r²SCAN", "starting_structure": "a calculated one from the Alexandria database"}, "ground_state": {"method": "r²SCAN", "program": "dft", "energy_above_hull_meV_per_atom": 88, "magnetic_order": "antiferromagnetic"}, "notes_on_the_results": {"notes": ["It isn't an altermagnet, since a translation takes one spin's atoms to the other's, which makes the two spins' bands the same at every k-point. None of the orders that were searched is one."]}}